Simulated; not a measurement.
{"formula": "Ti4Ta2Nb2W", "space_group": "P-1", "property": "electric field gradients and quadrupole couplings", "method": {"name": "r²SCAN", "program": "dft", "known_error": "In our tests on 74 crystals, 83 quadrupole couplings of various elements lay typically 10% from the measured ones, and within 25% four times in five, though small ones can be far off."}, "notes": ["The gradients are for atoms at rest. Vzz is the tensor's principal value of largest size. A coupling is the size of eQVzz/h, for the isotope's tabulated quadrupole moment Q (Stone, IAEA, INDC(NDS)-0833, 2021). A site's number counts its element's sites in the structure's order.", "Spin–orbit coupling is left out, which can move the gradients at and beside Ta and W. In our tests it moved some heavy elements' by next to nothing, and Bi's in Bi₂Se₃ by over half.", "We haven't compared a gradient at W with measurement, so the known error doesn't cover it."], "caution": "Some of these results are doubtful; see the notes after them.", "values": {"sites": {"Ti1": {"Vzz_1e21_V_per_m2": 1.01, "asymmetry": 0.42, "isotope": "49Ti", "quadrupole_coupling_size_MHz": 6.06, "highest_NQR_line_MHz": 1.27}, "Ti2": {"Vzz_1e21_V_per_m2": -1.62, "asymmetry": 0.61, "isotope": "49Ti", "quadrupole_coupling_size_MHz": 9.67, "highest_NQR_line_MHz": 1.99}, "Ta": {"Vzz_1e21_V_per_m2": 4.29, "asymmetry": 0.84, "isotope": "181Ta", "quadrupole_coupling_size_MHz": 329, "highest_NQR_line_MHz": 65.1}, "Nb": {"Vzz_1e21_V_per_m2": -3.58, "asymmetry": 0.25, "Vzz_axis": "along its bonds to Nb and W", "isotope": "93Nb", "quadrupole_coupling_size_MHz": 27.7, "highest_NQR_line_MHz": 4.59}, "W": {"Vzz_1e21_V_per_m2": -9.69, "asymmetry": 0.6}}}, "structure": {"cell": {"a": 5.401, "b": 5.414, "c": 5.395, "alpha": 95.24, "beta": 94.46, "gamma": 94.45}, "sites": [["Ti", "2i", 0.2212, 0.8942, 0.5831], ["Ti", "2i", 0.422, 0.7748, 0.1019], ["Ta", "2i", 0.1023, 0.4241, 0.7746], ["Nb", "2i", 0.3281, 0.327, 0.3312], ["W", "1a", 0, 0, 0]], "relaxed_in": "r²SCAN", "starting_structure": "a calculated one from the Alexandria database"}, "ground_state": {"method": "r²SCAN", "program": "dft", "energy_above_hull_meV_per_atom": 54, "magnetic_order": "none"}, "notes_on_the_results": {"notes": ["By Löwdin's projections, Nb's d orbitals hold 4.55 electrons, and dxy + dx²−y² − (dxz + dyz)/2 − dz² is +0.08, with z along the axis of Vzz. These counts move charge from anions to cations, so they compare only between sites with like neighbours, and to about 0.03 electron. A positive imbalance makes Vzz more positive, but uneven p orbitals, which aren't counted, often outweigh it.", "At Ti1, Ti2, Ta and W, a coarser mesh of k-points may change the gradient by up to a quarter, or by 0.04 × 10²¹ V/m² where it is small.", "Where the asymmetry is near 1, Vzz's sign and axis say little."]}, "run_times": {"this_property": ["r²SCAN single point with electric field gradients, 2 runs (9 atoms): 38 s (1,296 k-points) and 77 s (2,662 k-points) on 16 vCPUs (AMD EPYC).", "r²SCAN single point (9 atoms, 600 k-points): 29 s on 16 vCPUs (AMD EPYC).", "Together these used 38 vCPU-minutes."]}}